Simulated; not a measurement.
{"formula": "Ag4TeCl2", "space_group": "Cc", "property": "electric field gradients and quadrupole couplings", "method": {"name": "r²SCAN+rVV10", "program": "dft", "known_error": "In our tests on 74 crystals, 83 quadrupole couplings of various elements lay typically 10% from the measured ones, and within 25% four times in five, though small ones can be far off."}, "notes": ["The gradients are for atoms at rest. Vzz is the tensor's principal value of largest size. A coupling is the size of eQVzz/h, for the isotope's tabulated quadrupole moment Q (Stone, IAEA, INDC(NDS)-0833, 2021). A site's number counts its element's sites in the structure's order.", "Spin–orbit coupling is left out, which can move the gradients at and beside Te. In our tests it moved some heavy elements' by next to nothing, and Bi's in Bi₂Se₃ by over half.", "The remaining notes are on the crystal's structure and ground state.", "r²SCAN+rVV10 puts Cu's and Ag's filled d levels too high, so such a compound's gap is typically 0.6 to 1.1 eV too narrow, and can close."], "caution": "Some of these results are doubtful; see the notes after them.", "structure": {"cell": {"a": 10.776, "b": 10.746, "c": 7.695, "beta": 133.31}, "sites": [["Ag", "4a", 0, 0.0266, 0], ["Ag", "4a", 0.0377, 0.2165, 0.4021], ["Ag", "4a", 0.2463, 0.4168, -0.0071], ["Ag", "4a", 0.2869, 0.0287, 0.5104], ["Te", "4a", 0.0739, 0.171, 0.786], ["Cl", "4a", 0.2997, 0.2667, 0.4464], ["Cl", "4a", 0.535, 0.0266, 0.9876]], "relaxed_in": "r²SCAN+rVV10", "starting_structure": "a calculated one from the Alexandria database"}, "values": {"sites": {"Ag1": {"Vzz_1e21_V_per_m2": -9.45, "asymmetry": 0.44}, "Ag2": {"Vzz_1e21_V_per_m2": 6.58, "asymmetry": 0.97}, "Ag3": {"Vzz_1e21_V_per_m2": -8.91, "asymmetry": 0.34}, "Ag4": {"Vzz_1e21_V_per_m2": -6.87, "asymmetry": 0.59}, "Te": {"Vzz_1e21_V_per_m2": 14.6, "asymmetry": 0.96}, "Cl1": {"Vzz_1e21_V_per_m2": 7.24, "asymmetry": 0.87, "Vzz_axis": "at 78° to its shortest bond (to Ag)", "isotope": "35Cl", "quadrupole_coupling_size_MHz": 14.3, "highest_NQR_line_MHz": 8.0}, "Cl2": {"Vzz_1e21_V_per_m2": -5.45, "asymmetry": 0.3, "Vzz_axis": "at 83° to its shortest bond (to Ag)", "isotope": "35Cl", "quadrupole_coupling_size_MHz": 10.8, "highest_NQR_line_MHz": 5.47}}}, "ground_state": {"method": "r²SCAN+rVV10", "program": "dft", "energy_above_hull_meV_per_atom": 25, "magnetic_order": "none"}, "notes_on_the_results": {"notes": ["By Löwdin's projections, Cl1's p orbital along the axis of Vzz holds 1.81 electrons, and the two across it 1.90 each on average; Cl2's p orbital along the axis of Vzz holds 1.92 electrons, and the two across it 1.85 each on average. These counts move charge from anions to cations, so they compare only between sites with like neighbours, and to about 0.03 electron. In our tests an imbalance of under 0.2 electron followed the gradient poorly.", "Where the asymmetry is near 1, Vzz's sign and axis say little.", "The remaining notes are on the crystal's structure and ground state.", "The crystal's relaxation moved far from the starting structure."]}, "run_times": {"this_property": ["r²SCAN+rVV10 single point with electric field gradients (14 atoms, 5×5×5 k-mesh): 16 s on 16 vCPUs (Intel Xeon).", "r²SCAN+rVV10 single point (14 atoms, 5×5×5 k-mesh): 23 s on 16 vCPUs (Intel Xeon).", "Together these used 10 vCPU-minutes."]}}